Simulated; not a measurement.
{"formula": "Sb4O5Br2", "space_group": "P2_1/c", "property": "Bader charges", "method": {"name": "r²SCAN, with Bader's analysis of the density", "program": "our DFT code", "known_error": "In our tests on over 100 crystals, our DFT code's and VASP's mean charges of an element differed by 0.01 e in the median, and by about 0.3 e at most, in perchlorates, where our DFT code's match a calculation with all the electrons."}, "notes": ["Sites are numbered by element in the order of the structure's list, and are given only where an element's atoms differ by 0.05 e or more.", "A Bader charge is not an oxidation state: in a salt it's usually smaller, and in an alloy it also counts how the atoms share the space.", "Our own script averages the atoms' charges, and gives any maximum of the density on a bond between two like atoms of a non-metal or metalloid to those atoms.", "The values leave out spin–orbit coupling.", "The remaining notes are on the crystal's structure and ground state.", "The gap in r²SCAN is typically 20 to 30% too narrow, by our tests.", "With spin–orbit coupling a gap in r²SCAN is usually too narrow, so it needn't be nearer the real one than the gap without."], "structure": {"cell": {"a": 6.728, "b": 5.199, "c": 13.48, "beta": 98.48}, "sites": [["Sb", "4e", 0.171, 0.2236, 0.5551], ["Sb", "4e", 0.1942, 0.6103, 0.7993], ["O", "2a", 0, 0, 0], ["O", "4e", 0.0677, 0.0064, 0.4187], ["O", "4e", 0.067, 0.1643, 0.2093], ["Br", "4e", 0.484, 0.2089, 0.8824]], "relaxed_in": "r²SCAN", "starting_structure": "a measured one from the Crystallography Open Database"}, "values": {"mean_charges_e": {"Sb": 1.95, "O": -1.3, "Br": -0.67}, "charges_of_unlike_sites_e": {"Sb1": 1.99, "Sb2": 1.92}, "mean_basin_volumes_Å3": {"Sb": 21.1, "O": 15.0, "Br": 36.9}}, "ground_state": {"method": "r²SCAN", "program": "our DFT code", "energy_above_hull_meV_per_atom": 0, "magnetic_order": "none"}, "run_times": {"this_property": ["Our DFT code, r²SCAN single point with Bader charges (22 atoms, 105 k-points): 17 s on 16 vCPUs (AMD EPYC)."]}}